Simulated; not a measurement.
{"fragment": "Ir(CH2CHCH2)3", "formula": "IrC9H15", "covered_by": "NH*, 9 in the cell, or 5.6 a nm²", "face": "Ir(111)", "about": "Part of a network of reactions for the thermal atomic layer deposition of Ir on itself. The slab was cut from the crystal at rev-vdW-DF2's lattice (a = 3.859 Å), and is 11.1 Å thick, with its lowest 67% of atoms held. In rev-vdW-DF2's tests of this slab with Cl, CO and an adatom, a finer k-mesh than the energies' moved an energy of adsorption by up to 0.02 eV (1.0%), a wider cell (where the site was the same) by 0.05 eV (2.3%), and more held layers by 0.06 eV (2.9%), where the percentages are of those energies' mean size.", "method": "Plane-wave PAW DFT in our DFT code. rev-vdW-DF2 made the structures and vibrations, from starts that learned potentials proposed, and r²SCAN+rVV10, optB88-vdW and RPBE are single points on those structures. optB88-vdW is close kin to rev-vdW-DF2, so their agreement shows little. RPBE has no dispersion, so it binds large fragments too weakly, to the slab and to each other. A star marks what is adsorbed. Energies are electronic, with no zero-point energy unless they say so. PET-MAD ran with D3 dispersion. The slab is Ir150, with its lowest 100 atoms held, in a cell of 1.61 nm² by 32.5 Å, with a dipole correction. Its k-mesh is 2×2 shifted for structures and 3×3 shifted for energies, which are extrapolated from a Gaussian smearing of 0.2 eV. Each energy had a search for lower electronic states. rev-vdW-DF2's also tested for a magnet, and the other methods have spin only where it found one. In a bond or a structure the slab's atoms are marked (s) and the layer's (l), and z is from the slab's highest atom under the layer alone. Atoms count as bonded within 1.22 times the sum of their covalent radii plus 0.1 Å, and hollows of different stacking aren't told apart. Wavenumbers are with the slab held still, so by the reduced mass the stretch of a bond to one of its atoms is too low, by up to about half where that atom is much the lighter. The layer is held still too, so the stretch of a heavy atom's bond to one of its light atoms can be several times too low. The layer's copies are spectators, and whatever the equation names is added to them. Every structure has that same count, which stay whole on the slab but are arranged anew, and its energy is taken against the layer alone, as its own search arranged it, which needn't be the lowest way. What is added can squeeze the spectators into the rest of a small cell, which can cost more than on a wide face at this coverage. Only a metal atom that is added, bare or in a complex, may bond to spectators, and not if one of its ligands is their like. Any other bond to one counts as another species, and so as another step. Whether such a layer would form, or last at a process's temperature, isn't tested here.", "the_layer_alone_in_rev-vdW-DF2": {"copies_by_their_bonds": {"N to 3 Ir": 9}}, "known_errors": ["Against 9 binding energies of H, O and small molecules on Ru, Rh and Ir, derived from measurements, the mean absolute error was 0.33 eV (29% of the mean size) in rev-vdW-DF2, 0.49 (43%) in r²SCAN+rVV10, 0.33 (29%) in optB88-vdW and 0.29 (25%) in RPBE. In rev-vdW-DF2, all of them were too strong. RPBE's error is mostly that of NH₃ and two alkanes, which it binds too weakly or not at all. In rev-vdW-DF2, 7 differences between them of over 0.2 eV (0.61 on average) were 25% off, and 100% had the right sign. So rev-vdW-DF2 missed our pass mark (0.2 eV and 25%, with differences under 50% off and 85% right in sign). Trends between faces are barely tested. No measured case had a halogen, a precursor or a large ligand, or was on Mo or a compound.", "In all 26 whole reactions that were checked against tabulated enthalpies (of metal halides, carbonyls and RuO₄), all four methods put the way from the gaseous precursor to the film too far uphill, by a mean 1.6 to 1.9 eV a molecule (47% to 57% of the mean size). Their spread doesn't show this error, and how it's shared among the steps is unknown.", "That check is of clean faces. Among spectators only two values were checked, water's binding among O on Ru and CO's barrier to burning among O on Rh (with 0.44 of a layer, against the measured 0.5), and the mean absolute error was 0.18 eV (20% of the mean size) in rev-vdW-DF2, 0.33 (37%) in r²SCAN+rVV10, 0.18 (21%) in optB88-vdW and 0.27 (30%) in RPBE. These are too few for a pass.", "A lower arrangement may exist. A fragment that is no step's reactant has seldom had such a start.", "Of 161 random states and tops on covered faces, a search twice as long from another seed found one lower by over 0.1 eV for 29 (18%), by 1.12 eV at most, and only a higher one for 25. It found one for 1 of the 2 that had none.", "In 14 random cases with no spin in the narrower cells, VASP's r²SCAN+rVV10 gave the saddles' heights over their two ends within 0.008 eV of this program's on average (1.0% of their mean size), and 0.04 eV at worst."], "search": "The learned potential PET-MAD relaxed 56 starts, and then 32 changes to the lowest. The starts brought the free molecule down onto the layer or into a hole in it, or took its poses from the clean face, so a lower form may lie behind a barrier. Another learned potential relaxed the lowest again. DFT relaxed 4 of the proposed structures.", "reaction": "Ir(CH2CHCH2)3(g) → Ir(CH2CHCH2)3*", "its_energy_eV": {"covered": {"rev-vdW-DF2": -0.77, "r²SCAN+rVV10": -0.95, "optB88-vdW": -0.95, "RPBE": 0.35, "range": "1.30 eV, 172% of their mean size (0.18 eV without RPBE)", "signs": "differ, but only by RPBE's"}, "clean": {"rev-vdW-DF2": -1.47, "r²SCAN+rVV10": -1.8, "optB88-vdW": -1.54, "RPBE": 0.05}}, "rise_from_the_clean_face_eV": {"rev-vdW-DF2": 0.7, "r²SCAN+rVV10": 0.85, "optB88-vdW": 0.58, "RPBE": 0.29, "range": "0.56 eV, 93% of their mean size (0.27 eV without RPBE)", "signs": "agree"}, "in_rev-vdW-DF2": {"bonded": "it lies clear of the slab", "bonded_on_the_clean_face": "C to 1 Ir (×2)", "bonds_to_the_slab_Å": "none, and the nearest contact is 2.86 Å", "own_bonds_Å": {"Ir1–C2": 2.21, "Ir1–C5": 2.16, "C2–C5": 1.42, "Ir1–C7": 2.24, "C5–C7": 1.42, "Ir1–C10": 2.24, "Ir1–C13": 2.16, "C10–C13": 1.42, "Ir1–C15": 2.21, "C13–C15": 1.43, "Ir1–C18": 2.2, "Ir1–C21": 2.16, "C18–C21": 1.43, "Ir1–C23": 2.25, "C21–C23": 1.42}, "bader_charge_e": 0.03, "bader_charges_e": {"Ir1": 0.57, "C2": -0.12, "C5": -0.06, "C7": -0.14, "C10": -0.15, "C13": -0.07, "C15": -0.12, "C18": -0.12, "C21": -0.07, "C23": -0.13}, "work_function_eV": {"the_layer_alone": 3.59, "with_it": 3.58}, "wavenumbers_cm-1": "22 26 29 46 60 64 146 147 153 186 202 205 309 317 322 347 379 384 405 410 412 560 561 591 777 780 785 803 815 820 891 892 903 909 910 920 927 934 943 987 989 992 996 1000 1005 1184 1184 1188 1202 1204 1213 1372 1379 1383 1449 1451 1457 1470 1474 1476 2993 2994 3004 3026 3030 3030 3042 3045 3048 3079 3082 3093 3102 3107 3108", "to_the_nearest_spectators_Å": ["H11–H(l) 2.25", "Ir1–H(l) 2.37", "H9–H(l) 2.44"], "structure_Å": "Ir1 0.00 0.00 4.47; C2 -0.32 1.77 5.75; H3 -1.13 1.53 6.44; H4 0.55 2.24 6.22; C5 -0.60 2.08 4.39; H6 0.08 2.71 3.81; C7 -1.61 1.35 3.70; H8 -2.52 1.06 4.24; H9 -1.73 1.51 2.62; C10 1.97 0.82 3.77; H11 2.13 0.99 2.70; H12 2.18 1.67 4.42; C13 2.09 -0.50 4.29; H14 2.28 -1.33 3.60; C15 1.71 -0.76 5.64; H16 1.69 -1.79 5.98; H17 1.94 -0.02 6.41; C18 -1.51 -1.22 5.52; H19 -0.98 -1.85 6.24; H20 -2.40 -0.72 5.92; C21 -1.48 -1.54 4.13; H22 -2.29 -1.24 3.46; C23 -0.27 -2.03 3.56; H24 -0.22 -2.18 2.48; H25 0.36 -2.70 4.15; H(l) 4.31 1.08 2.15; H(l) 0.13 0.18 2.11; H(l) -3.90 2.50 2.15"}, "notes": ["Ir(CH2CHCH2)3* is bound differently on the clean face (C to 1 Ir (×2)), so the two faces' values are of unlike states."], "run_times": ["a search for a fragment's layers with the learned potential PET-MAD (200 atoms): 5,851 s on 16 vCPUs (AMD EPYC).", "anneals by molecular dynamics, and relaxations with a learned potential, and not DFT (168 atoms): 184 s on one shared H100.", "relaxations with a learned potential, and not DFT, 2 runs (168 to 193 atoms): 2 to 3 s each on one shared H100.", "rev-vdW-DF2 relaxation of a slab in our DFT code, 8 runs (168 to 193 atoms): 226 to 1,944 s each on 16 vCPUs (AMD EPYC, Intel Xeon).", "a run of our DFT code that needed more memory, 3 runs (168 to 193 atoms): 299 to 819 s each on 16 vCPUs (AMD EPYC, Intel Xeon).", "rev-vdW-DF2 single point on a slab in our DFT code, with a search for lower electronic states, 3 runs (168 to 193 atoms): 797 to 1,170 s each on 32 vCPUs (AMD EPYC).", "a search for a fragment's poses with the learned potential PET-MAD (175 atoms): 2,022 s on 16 vCPUs (AMD EPYC).", "a search for a fragment's poses among spectators with the learned potential PET-MAD (193 atoms): 667 s on 16 vCPUs (AMD EPYC).", "r²SCAN+rVV10 single point on a slab in our DFT code, with a search for lower electronic states, 2 runs (168 to 193 atoms): 865 to 2,832 s each on 16 vCPUs (AMD EPYC, Intel Xeon).", "optB88-vdW single point on a slab in our DFT code, with a search for lower electronic states, 2 runs (168 to 193 atoms): 313 to 361 s each on 16 vCPUs (AMD EPYC, Intel Xeon).", "RPBE single point on a slab in our DFT code, with a search for lower electronic states, 2 runs (168 to 193 atoms): 285 to 644 s each on 16 vCPUs (AMD EPYC, Intel Xeon).", "rev-vdW-DF2 single point on a slab in our DFT code, with a search for lower electronic states (168 atoms): 105 s on 16 vCPUs (AMD EPYC).", "rev-vdW-DF2 force constants of an adsorbate by finite differences in our DFT code, 5 runs (193 atoms): 1,885 to 3,165 s each on 16 vCPUs (AMD EPYC, Intel Xeon)."]}